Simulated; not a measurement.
{"formula": "TiGaAl", "space_group": "Cmcm", "property": "plasma frequency and Fermi velocity", "method": {"name": "r²SCAN", "program": "The DFT code and BoltzTraP2 26.3.1", "known_error": "In our tests on 28 metals, its plasma frequencies missed the measured ones by 13% in the median and were mostly too high, most of all in the magnets Fe and FeSn, at 1.7 and 2.6 times the measured."}, "notes": ["BoltzTraP2 interpolated the bands from 2260 irreducible k-points. The sums over the Fermi surface are at 300 K, without spin–orbit coupling, averaged over magnetic domains. The plasma frequency is Drude's, unscreened. All electrons are taken to have one mean free path λ, which isn't calculated. Correlations that make electrons heavier are left out.", "These are the figures of the magnetic order that is given, and can change much with that order."], "caution": "The crystal's structure or ground state is in some doubt; see the notes after the results.", "values": {"plasma_frequency_eV": 3.82, "rms_fermi_velocity_1e5_m_per_s": 4.02, "resistivity_times_mean_free_path_1e-16_ohm_m2": 14.6, "lowest_plasma_frequency_eV": 3.05, "highest_plasma_frequency_eV": 4.79, "resistivity_times_mean_free_path_along_best_axis_1e-16_ohm_m2": 8.68, "resistivity_times_mean_free_path_along_worst_axis_1e-16_ohm_m2": 22.8}, "structure": {"cell": {"a": 3.872, "b": 13.237, "c": 3.709}, "sites": [["Ti", "4c", 0, 0.0853, 0.25], ["Ga", "4c", 0, 0.4253, 0.25], ["Al", "4c", 0, 0.7472, 0.25]], "relaxed_in": "r²SCAN", "starting_structure": "a calculated one from the Alexandria database"}, "ground_state": {"method": "r²SCAN", "program": "dft", "energy_above_hull_meV_per_atom": 77, "magnetic_order": "antiferromagnetic", "kind_of_order_is_decided_in_this_method": false}, "notes_on_the_results": {"notes": ["The plasma frequency is 4.79 eV along c, 3.39 along b and 3.05 along a, with a root mean square of 3.82. On their own k-mesh, these sums have 0.55 states per eV and atom at the Fermi level.", "The resistivity times λ is 8.68 × 10⁻¹⁶ Ω m² along c, 21.3 along b and 22.8 along a, with a harmonic mean of 14.6.", "The remaining notes are on the crystal's structure and ground state.", "The crystal lies 77 meV per atom above another structure of this formula, one from OQMD in space group I4_1/amd.", "The magnetic order is undecided, since the lowest states are too close to rank with confidence. DFT often gives a metal weak moments that the real one lacks, so this one's may not be real."]}, "run_times": {"this_property": ["r²SCAN single point with band energies, 9 runs (12 atoms, 560 k-points, spin-polarised): from 16 s (bands at 320 k-points) to 84 s (bands at 818 k-points) on 16 vCPUs, summing to 6.9 min.", "BoltzTraP2, band interpolation and Boltzmann transport, 4 runs (12 atoms, 18 bands): from 6 s (110 irreducible k-points) to 36 s (2,260 irreducible k-points) on 4 vCPUs (AMD EPYC), summing to 61 s.", "Together these used 1.9 vCPU-hours."]}}